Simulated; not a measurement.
{"formula": "BeF2", "space_group": "P6_222", "property": "Seebeck coefficient against doping and temperature", "of": {"carriers": "electrons"}, "method": {"name": "Boltzmann equation at a constant relaxation time, on HSE06's bands with spin–orbit coupling, as our own script fitted them to its levels and r²SCAN's", "program": "The DFT code and BoltzTraP2 26.3.1", "known_error": "In our only tests with gaps over 1 eV in r²SCAN, on three oxides and TiCoSb, whose gaps reach 2.2 eV, it fell short of all 14 measured coefficients, typically by a third."}, "notes": ["BoltzTraP2 interpolated the bands from 53 k-points that symmetry leaves distinct, and misses further points near the edges by about 2 meV.", "Each mass is that of one parabolic band with as many electrons and the same conductivity or Seebeck coefficient.", "The values without an axis are for grains of all orientations side by side.", "While one sign of carrier conducts, the coefficient depends on how the relaxation time changes with energy, and not on its length. The second set of values has scattering in proportion to the density of states, which in doped crystals missed measurements by more, nearly always falling short, and sometimes had the wrong sign.", "The highest power factor is sought among the dopings of 10¹⁷ to 10²¹ per cm³ that give the coefficient the carriers' own sign, and leave the Fermi level within 0.5 eV of the gap.", "Doping only moves the Fermi level in the static crystal's bands, which is crude at 10²¹ per cm³. Phonon drag and polarons are left out, and whether the crystal can be so doped or so heated isn't calculated.", "The remaining notes are on the crystal's structure and ground state.", "A real form can lie above another if it is made at high pressure or temperature. DFT can also misrank two forms, as r²SCAN puts rutile above anatase, and hcp Co above bcc.", "The gap of a halide in r²SCAN is typically 25 to 35% too narrow, by our tests."], "caution": "Some of these results are doubtful; see the notes after them.", "values": {"net_doping_per_cm3": [1e+18, 1e+19, 1e+20, 1e+21], "seebeck_coefficient_microvolt_per_K": {"300 K": [-442, -248, -89, null], "600 K": [-531, -335, -152, null], "900 K": [-584, -387, -198, null]}, "seebeck_coefficient_with_scattering_by_density_of_states_microvolt_per_K": {"300 K": [-393, -204, -63, null], "600 K": [-485, -290, -116, null], "900 K": [-537, -340, -156, null]}, "seebeck_coefficient_by_axis_microvolt_per_K": {"a": {"300 K": [-442, -248, -88, null], "600 K": [-531, -335, -152, null], "900 K": [-584, -387, -198, null]}, "c": {"300 K": [-442, -248, -89, null], "600 K": [-531, -335, -152, null], "900 K": [-584, -386, -197, null]}}, "conductivity_over_relaxation_time_1e18_per_ohm_m_s": {"300 K": [0.042, 0.42, 4.1, null], "600 K": [0.041, 0.41, 4.1, null], "900 K": [0.041, 0.41, 4.0, null]}, "conductivity_over_relaxation_time_by_axis_1e18_per_ohm_m_s": {"a": {"300 K": [0.042, 0.42, 4.1, null], "600 K": [0.041, 0.41, 4.1, null], "900 K": [0.041, 0.41, 4.0, null]}, "c": {"300 K": [0.042, 0.42, 4.2, null], "600 K": [0.042, 0.42, 4.1, null], "900 K": [0.041, 0.41, 4.1, null]}}, "fermi_level_above_the_conduction_band_bottom_eV": {"300 K": [-0.07, 0.0, 0.11, null], "600 K": [-0.19, -0.07, 0.09, null], "900 K": [-0.33, -0.15, 0.06, null]}, "conductivity_mass_in_electron_masses": {"300 K": [0.67, 0.68, 0.68, null], "600 K": [0.68, 0.68, 0.69, null], "900 K": [0.69, 0.69, 0.7, null]}, "seebeck_mass_in_electron_masses": {"300 K": [0.67, 0.67, 0.67, null], "600 K": [0.67, 0.67, 0.67, null], "900 K": [0.67, 0.67, 0.68, null]}, "highest_power_factor_over_relaxation_time_1e10_W_per_m_K2_s": {"300 K": 3.5, "600 K": 9.6, "900 K": 18}, "doping_at_that_power_factor_per_cm3": {"300 K": 5e+19, "600 K": 1e+20, "900 K": 3e+20}, "seebeck_coefficient_at_that_power_factor_microvolt_per_K": {"300 K": -129, "600 K": -132, "900 K": -130}, "gap_of_these_bands_eV": 10.43}, "structure": {"cell": {"a": 4.862, "c": 5.33}, "sites": [["Be", "3c", 0.5, 0, 0], ["F", "6j", 0.2093, 0.4186, 0.5]], "relaxed_in": "r²SCAN", "starting_structure": "a calculated one from the Materials Project"}, "ground_state": {"method": "r²SCAN", "program": "dft", "energy_above_hull_meV_per_atom": 10, "magnetic_order": "none"}, "notes_on_the_results": {"notes": ["The bands are r²SCAN's, corrected by a fit to HSE06's own levels at 60 k-points. Near the edges the fit misses a point that is left out of it by about 1 meV, on average.", "The bands have a gap of 10.43 eV, against a gap of 8.96 eV in r²SCAN with spin–orbit coupling.", "Within 0.3 eV of their bottom, the conduction bands have minima at Γ (one valley).", "A null Seebeck coefficient at one doping is where the Fermi level would lie over 0.5 eV beyond the gap, which wasn't calculated.", "The remaining notes are on the crystal's structure and ground state.", "The crystal lies 10 meV per atom above another structure of this formula, a measured one (COD 4324085) in space group P3_121."]}, "run_times": {"this_property": ["r²SCAN+SOC single point with band energies, 2 runs (9 atoms, 5×5×5 k-mesh): 8 s (bands at 40 k-points) and 11 s (bands at 53 k-points) on 16 vCPUs (Intel Xeon).", "r²SCAN+SOC single point with band energies (9 atoms, 5×5×5 k-mesh, bands at 12 k-points): 15 s on 4 vCPUs (Intel Xeon).", "Gaussian-process model of a hybrid's correction to the bands, 3 runs: 1 to 3 s each on 4 vCPUs (AMD EPYC), summing to 6 s.", "HSE06+SOC single point with band energies, 2 runs (9 atoms, 4×4×4 k-mesh, light settings): 83 s (bands at 20 k-points) and 2.6 min (bands at 28 k-points) on 16 vCPUs (Intel Xeon).", "BoltzTraP2, band interpolation and Boltzmann transport (9 atoms, 18 bands, 53 irreducible k-points): 10 s on 4 vCPUs (AMD EPYC).", "BoltzTraP2, band interpolation and search for valleys (9 atoms, 18 bands, 53 irreducible k-points): 3 s on 4 vCPUs (AMD EPYC).", "Together these used 71 vCPU-minutes."]}}